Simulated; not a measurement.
{"formula": "Zn4SeS3", "space_group": "R3m", "property": "Seebeck coefficient against doping and temperature", "of": {"carriers": "holes"}, "method": {"name": "Boltzmann equation at a constant relaxation time, on HSE06's bands with spin–orbit coupling, as our own script fitted them to its levels and r²SCAN's", "program": "The DFT code and BoltzTraP2 26.3.1", "known_error": "In our only tests with gaps over 1 eV in r²SCAN, on three oxides and TiCoSb, whose gaps reach 2.2 eV, it fell short of all 14 measured coefficients, typically by a third. Our checks add no k-points between the lines that a note describes, so a value can occasionally be off by several times what they show, above all where many bands cross near an edge, as in a supercell."}, "notes": ["Each mass is that of one parabolic band with as many holes and the same conductivity or Seebeck coefficient.", "While one sign of carrier conducts, the coefficient depends on how the relaxation time changes with energy, and not on its length. The second set of values has scattering in proportion to the density of states, which in doped crystals missed measurements by more, nearly always falling short, and sometimes had the wrong sign.", "Doping only moves the Fermi level in the static crystal's bands, which is crude at 10²¹ per cm³. Phonon drag and polarons are left out, and whether the crystal can be so doped or so heated isn't calculated.", "The remaining notes are on the crystal's structure and ground state.", "The gap in r²SCAN is typically 20 to 30% too narrow, by our tests."], "caution": "Some of these results are doubtful; see the notes after them.", "structure": {"cell": {"a": 3.859, "c": 37.837}, "sites": [["Zn", "3a", 0, 0, 0], ["Zn", "3a", 0, 0, 0.2445], ["Zn", "3a", 0, 0, 0.4963], ["Zn", "3a", 0, 0, 0.748], ["Se", "3a", 0, 0, 0.3092], ["S", "3a", 0, 0, 0.0615], ["S", "3a", 0, 0, 0.558], ["S", "3a", 0, 0, 0.8097]], "relaxed_in": "r²SCAN", "starting_structure": "a calculated one from the Alexandria database"}, "values": {"net_doping_per_cm3": [1e+18, 1e+19, 1e+20, 1e+21], "seebeck_coefficient_microvolt_per_K": {"300 K": [450, 253, 77, 34], "600 K": [529, 332, 151, 62], "900 K": [593, 396, 211, 87]}, "seebeck_coefficient_with_scattering_by_density_of_states_microvolt_per_K": {"300 K": [424, 228, 47, 28], "600 K": [490, 292, 104, 41], "900 K": [538, 341, 152, 51]}, "seebeck_coefficient_by_axis_microvolt_per_K": {"a": {"300 K": [450, 253, 77, 34], "600 K": [529, 332, 151, 61], "900 K": [592, 395, 210, 83]}, "c": {"300 K": [null, null, null, null], "600 K": [null, null, null, null], "900 K": [null, null, null, 296]}}, "conductivity_over_relaxation_time_1e18_per_ohm_m_s": {"300 K": [0.049, 0.48, 3.7, 24], "600 K": [0.037, 0.37, 3.2, 24], "900 K": [0.031, 0.31, 2.9, 23]}, "conductivity_over_relaxation_time_by_axis_1e18_per_ohm_m_s": {"a": {"300 K": [0.073, 0.71, 5.5, 36], "600 K": [0.056, 0.55, 4.7, 35], "900 K": [0.047, 0.46, 4.3, 34]}, "c": {"300 K": [null, null, null, null], "600 K": [null, null, null, null], "900 K": [null, null, null, 1.3]}}, "fermi_level_below_the_valence_band_top_eV": {"300 K": [-0.08, -0.02, 0.08, 0.37], "600 K": [-0.21, -0.09, 0.06, 0.37], "900 K": [-0.37, -0.19, 0.01, 0.35]}, "conductivity_mass_in_electron_masses": {"300 K": [0.58, 0.59, 0.77, 1.2], "600 K": [0.75, 0.76, 0.89, 1.2], "900 K": [0.9, 0.91, 0.99, 1.2]}, "seebeck_mass_in_electron_masses": {"300 K": [0.71, 0.7, 0.57, 1.1], "600 K": [0.66, 0.66, 0.66, 1.1], "900 K": [0.72, 0.72, 0.76, 1.0]}, "highest_power_factor_over_relaxation_time_1e10_W_per_m_K2_s": {"300 K": 3.6, "600 K": 10, "900 K": 18}, "doping_at_that_power_factor_per_cm3": {"300 K": 3e+19, "600 K": 7e+20, "900 K": 7e+20}, "seebeck_coefficient_at_that_power_factor_microvolt_per_K": {"300 K": 176, "600 K": 76, "900 K": 103}, "with_a_coefficient_of_at_least_100_microvolt_per_K": {"highest_power_factor_over_relaxation_time_1e10_W_per_m_K2_s": {"600 K": 7.5}, "doping_at_that_power_factor_per_cm3": {"600 K": 3e+20}, "seebeck_coefficient_at_that_power_factor_microvolt_per_K": {"600 K": 101}}, "gap_of_these_bands_eV": 2.6}, "ground_state": {"method": "r²SCAN", "program": "dft", "energy_above_hull_meV_per_atom": 10, "magnetic_order": "none"}, "notes_on_the_results": {"notes": ["The bands are r²SCAN's, corrected by a fit to HSE06's own levels at 38 k-points. Near the edges the fit misses a point that is left out of it by about 1 meV, on average.", "The bands have a gap of 2.60 eV, against a gap of 2.03 eV in r²SCAN with spin–orbit coupling.", "The sums count the calculated bands' states within 1.2 eV of the band edges, with BoltzTraP2's limit on the Fermi function's argument (fd._FD_XMAX) set to 60. For the second set, our script finds the mean squared velocity at each energy in bins of 0.005 meV, on up to eight randomly shifted k-meshes.", "BoltzTraP2 interpolated the bands from 429 k-points that symmetry leaves distinct, and misses further points near the edges by about 1 meV. The crystal's lattice planes lie up to 12.6 Å apart, so each k-point near a band edge was put on a line of 16 across the zone, at right angles to those planes. As a check, the sums were repeated with lines of half as many, and with a Fourier series that is smoother from one line to the next, each time with other random shifts. That changes the given tables of Seebeck coefficients and conductivities by 1% or less, with a coefficient's size taken as at least 86 μV/K and at most 500. The values along an axis are null wherever it conducts under 2% as well as the best, since the fit's errors of a few meV can exceed the bands' own dispersion along it.", "The values without an axis are for grains of all orientations side by side. It can conduct under 5% as well along c as it does at best, so the coefficient there is of little use.", "The highest power factor is sought among the dopings of 10¹⁷ to 10²¹ per cm³ that give the coefficient the carriers' own sign, and leave the Fermi level within 0.5 eV of the gap. At 600 K its coefficient is under 100 μV/K in size, so the carriers' own conduction of heat would leave a poor thermoelectric."]}, "run_times": {"this_property": ["r²SCAN+SOC single point with band energies, 6 runs (8 atoms, 100 k-points): from 10 s (bands at 47 k-points) to 28 s (bands at 117 k-points) on 16 vCPUs, summing to 1.9 min.", "r²SCAN+SOC single point with band energies, 2 runs (8 atoms, 100 k-points): 20 s (bands at 3 k-points) and 20 s (bands at 8 k-points) on 4 vCPUs (AMD EPYC).", "Gaussian-process model of a hybrid's correction to the bands, 3 runs: 2 s each on 4 vCPUs (Intel Xeon), summing to 6 s.", "HSE06+SOC single point with band energies, 2 runs (8 atoms, 49 k-points, light settings): 2.0 min (bands at 12 k-points) and 2.5 min (bands at 18 k-points) on 16 vCPUs (AMD EPYC).", "BoltzTraP2, band interpolation and Boltzmann transport, 3 runs (8 atoms, 16 bands): from 38 s (429 irreducible k-points) to 46 s (229 irreducible k-points) on 4 vCPUs (AMD EPYC), summing to 2.2 min.", "Together these used 1.9 vCPU-hours."]}}